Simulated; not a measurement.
{"series": "Pt through sheets with one chalcogen vacancy in the upper face", "what_changes": "the sheet", "about": "These values are gathered from the members' own records, and the series may have further members that aren't given here. A pair of members is compared in the methods that have both. The methods disagree on it if two put it in opposite orders, each by more than any stated margin, and it's otherwise too close to tell if one is within that margin. Signs are counted likewise. A percentage is null where the mean size is within the margin. Agreement between methods doesn't show that they're right.", "quantities": [{"quantity": "the barrier for one neutral atom to pass through, from where it lands on the upper face (0 where it falls into the opening; a low one can hide a deep trap, as it leaves out the energy to get away), in eV", "methods_and_checks": ["Plane-wave PAW DFT in our DFT code, on a neutral, free-standing sheet. r²SCAN+rVV10 (in TaS₂ and NbS₂, rev-vdW-DF2) relaxed the minima and paths, which the learned potential PET-MAD-S 1.6 proposed, and the other functionals are single points at its structures. The barriers are unchecked, as we found no measured one for a metal's passage through a known opening. Against related measurements, mostly on supported sheets or bulk crystals, r²SCAN+rVV10 missed two of our marks. Taking a top under the free atom's energy plus 0.3 eV as passable, it gave 4 of 5 reported outcomes (3 of them inferred with DFT's help), but not the only one that was blocked, Au at bilayer silica. For K on graphene it gave a binding 46% (0.46 eV) stronger, and a height just over 7% lower, than those on graphite, against marks of 25% and 7%. It met our marks on 6 bond lengths in graphene's holes (1.2% off on average; 4 are EXAFS fits of N-doped carbon powders) and on adatoms' sites and magnetism (5 of 6 right, but not Co's site). The search can miss a lower path or minimum. A second one, with other random starts and twice the effort, moved 5 of 58 random cases' barriers by over 0.1 eV: one down by 0.4 eV (53%), and four up by 8 to 14%. Another learned potential led DFT to a barrier over 0.1 eV lower in 2 of 27 (by 4 to 5%), and to such a deeper minimum in 1 of 28 (by 7% of its binding). Cells about twice as large moved 10 barriers by 0.05 eV on average (1.5% of their mean, but 45% of the smallest), and their binding energies by up to 7%, though the cases that depend most on the k-mesh weren't among them. In 4 cases VASP, on the same structures, differed by up to 0.02 eV in the barrier (at most 8%) and up to 0.13 eV in the binding energy (29% of that one)."], "members": [{"member": "monolayer 1H-MoSe₂", "r²SCAN+rVV10": 4.38, "HSE06+rVV10": 4.24, "rev-vdW-DF2": 4.33, "RPBE": 4.54}, {"member": "monolayer 1H-MoS₂", "note": "In r²SCAN+rVV10 the cell's moment is 0 μB at the upper landing and 2 at the top, so the barrier assumes that the spin changes freely on the way.", "r²SCAN+rVV10": 5.72, "HSE06+rVV10": 5.45, "rev-vdW-DF2": 5.76, "RPBE": 5.88}, {"member": "monolayer 1H-MoTe₂", "note": "On the way from below the atom meets a trap, out of which it has to climb about 1.3 eV in r²SCAN+rVV10, more than the barrier from that side.", "r²SCAN+rVV10": 3.27, "HSE06+rVV10": 3.37, "rev-vdW-DF2": 3.3, "RPBE": 3.14}, {"member": "monolayer 1H-NbS₂", "note": "On the way from below the atom meets a trap, out of which it has to climb about 2.3 eV in rev-vdW-DF2, more than the barrier from that side.", "rev-vdW-DF2": 2.26, "RPBE": 2.16}, {"member": "monolayer 1H-TaS₂", "note": "On the way from below the atom meets a trap, out of which it has to climb about 3.0 eV in rev-vdW-DF2, more than the barrier from that side.", "rev-vdW-DF2": 2.92, "r²SCAN+rVV10": 3.07, "RPBE": 2.87}, {"member": "monolayer 1H-WSe₂", "r²SCAN+rVV10": 5.01, "HSE06+rVV10": 5.11, "rev-vdW-DF2": 4.97, "RPBE": 5.24}, {"member": "monolayer 1T-HfSe₂", "note": "In r²SCAN+rVV10 the opening holds the atom 3.0 eV more tightly than the perfect sheet does, so getting away costs more than passing.", "r²SCAN+rVV10": 2.11, "HSE06+rVV10": 2.08, "rev-vdW-DF2": 2.04, "RPBE": 2.24}, {"member": "monolayer 1T-HfS₂", "r²SCAN+rVV10": 2.96, "HSE06+rVV10": 2.97, "rev-vdW-DF2": 2.89, "RPBE": 3.15}, {"member": "monolayer 1T-PtSe₂", "r²SCAN+rVV10": 2.93, "HSE06+rVV10": 2.95, "rev-vdW-DF2": 2.84, "RPBE": 2.92}, {"member": "monolayer 1T-PtS₂", "r²SCAN+rVV10": 3.85, "HSE06+rVV10": 3.98, "rev-vdW-DF2": 3.64, "RPBE": 3.72}, {"member": "monolayer 1T-SnS₂", "note": "On the way from below the atom meets a trap, out of which it has to climb about 2.2 eV in r²SCAN+rVV10, more than the barrier from that side.", "r²SCAN+rVV10": 1.8, "HSE06+rVV10": 1.59, "rev-vdW-DF2": 1.72, "RPBE": 1.87}, {"member": "monolayer 1T-TiS₂", "r²SCAN+rVV10": 1.99, "HSE06+rVV10": 2.06, "rev-vdW-DF2": 1.82, "RPBE": 1.97}, {"member": "monolayer 1T-ZrS₂", "r²SCAN+rVV10": 2.57, "HSE06+rVV10": 2.5, "rev-vdW-DF2": 2.43, "RPBE": 2.6}, {"member": "monolayer GaS", "note": "A trap lies on the path, out of which the atom has to climb about 4.4 eV in r²SCAN+rVV10, more than the barrier from above. The path crosses the sheet about 3.6 Å from the defect's middle, and so beside the opening.", "r²SCAN+rVV10": 3.85, "HSE06+rVV10": 3.65, "rev-vdW-DF2": 3.41, "RPBE": 3.45}, {"member": "monolayer GaSe", "note": "A trap lies on the path, out of which the atom has to climb about 3.7 eV in r²SCAN+rVV10, more than the barrier from above. On the way from below the atom meets a trap, out of which it has to climb about 1.9 eV in r²SCAN+rVV10, more than the barrier from that side. The path crosses the sheet about 3.7 Å from the defect's middle, and so beside the opening.", "r²SCAN+rVV10": 3.29, "HSE06+rVV10": 3.06, "rev-vdW-DF2": 2.83, "RPBE": 2.87}, {"member": "monolayer InSe", "note": "A trap lies on the path, out of which the atom has to climb about 3.3 eV in r²SCAN+rVV10, more than the barrier from above. On the way from below the atom meets a trap, out of which it has to climb about 1.0 eV in r²SCAN+rVV10, more than the barrier from that side.", "r²SCAN+rVV10": 2.23, "HSE06+rVV10": 2.06, "rev-vdW-DF2": 1.94, "RPBE": 2.07}]}, {"quantity": "the atom's binding energy in the deepest minimum that was found at the opening with the sheet's atoms in their places, from the free atom (positive where it binds), in eV", "methods_and_checks": ["Plane-wave PAW DFT in our DFT code, on a neutral, free-standing sheet. r²SCAN+rVV10 (in TaS₂ and NbS₂, rev-vdW-DF2) relaxed the minima and paths, which the learned potential PET-MAD-S 1.6 proposed, and the other functionals are single points at its structures. The barriers are unchecked, as we found no measured one for a metal's passage through a known opening. Against related measurements, mostly on supported sheets or bulk crystals, r²SCAN+rVV10 missed two of our marks. Taking a top under the free atom's energy plus 0.3 eV as passable, it gave 4 of 5 reported outcomes (3 of them inferred with DFT's help), but not the only one that was blocked, Au at bilayer silica. For K on graphene it gave a binding 46% (0.46 eV) stronger, and a height just over 7% lower, than those on graphite, against marks of 25% and 7%. It met our marks on 6 bond lengths in graphene's holes (1.2% off on average; 4 are EXAFS fits of N-doped carbon powders) and on adatoms' sites and magnetism (5 of 6 right, but not Co's site). The search can miss a lower path or minimum. A second one, with other random starts and twice the effort, moved 5 of 58 random cases' barriers by over 0.1 eV: one down by 0.4 eV (53%), and four up by 8 to 14%. Another learned potential led DFT to a barrier over 0.1 eV lower in 2 of 27 (by 4 to 5%), and to such a deeper minimum in 1 of 28 (by 7% of its binding). Cells about twice as large moved 10 barriers by 0.05 eV on average (1.5% of their mean, but 45% of the smallest), and their binding energies by up to 7%, though the cases that depend most on the k-mesh weren't among them. In 4 cases VASP, on the same structures, differed by up to 0.02 eV in the barrier (at most 8%) and up to 0.13 eV in the binding energy (29% of that one)."], "members": [{"member": "monolayer 1H-MoSe₂", "r²SCAN+rVV10": 5.97, "HSE06+rVV10": 5.82, "rev-vdW-DF2": 5.84, "RPBE": 4.68}, {"member": "monolayer 1H-MoS₂", "r²SCAN+rVV10": 5.8, "HSE06+rVV10": 5.66, "rev-vdW-DF2": 5.68, "RPBE": 4.52}, {"member": "monolayer 1H-MoTe₂", "r²SCAN+rVV10": 6.3, "HSE06+rVV10": 6.12, "rev-vdW-DF2": 6.19, "RPBE": 5.04}, {"member": "monolayer 1H-NbS₂", "rev-vdW-DF2": 5.78, "r²SCAN+rVV10": 5.91, "RPBE": 4.66}, {"member": "monolayer 1H-TaS₂", "rev-vdW-DF2": 6.07, "r²SCAN+rVV10": 6.17, "RPBE": 4.97}, {"member": "monolayer 1H-WSe₂", "r²SCAN+rVV10": 6.1, "HSE06+rVV10": 5.95, "rev-vdW-DF2": 5.93, "RPBE": 4.77}, {"member": "monolayer 1T-HfSe₂", "r²SCAN+rVV10": 7.69, "HSE06+rVV10": 7.32, "rev-vdW-DF2": 7.23, "RPBE": 6.19}, {"member": "monolayer 1T-HfS₂", "r²SCAN+rVV10": 7.63, "HSE06+rVV10": 7.33, "rev-vdW-DF2": 7.2, "RPBE": 6.16}, {"member": "monolayer 1T-PtSe₂", "r²SCAN+rVV10": 6.11, "HSE06+rVV10": 5.84, "rev-vdW-DF2": 5.79, "RPBE": 4.66}, {"member": "monolayer 1T-PtS₂", "r²SCAN+rVV10": 5.95, "HSE06+rVV10": 5.73, "rev-vdW-DF2": 5.62, "RPBE": 4.48}, {"member": "monolayer 1T-SnS₂", "r²SCAN+rVV10": 6.6, "HSE06+rVV10": 6.42, "rev-vdW-DF2": 6.31, "RPBE": 5.22}, {"member": "monolayer 1T-TiS₂", "r²SCAN+rVV10": 5.44, "HSE06+rVV10": 5.07, "rev-vdW-DF2": 5.32, "RPBE": 4.16}, {"member": "monolayer 1T-ZrS₂", "r²SCAN+rVV10": 6.97, "HSE06+rVV10": 6.68, "rev-vdW-DF2": 6.63, "RPBE": 5.5}, {"member": "monolayer GaS", "note": "The path crosses the sheet about 3.6 Å from the defect's middle, and so beside the opening.", "r²SCAN+rVV10": 7.37, "HSE06+rVV10": 7.21, "rev-vdW-DF2": 6.89, "RPBE": 6.02}, {"member": "monolayer GaSe", "note": "The path crosses the sheet about 3.7 Å from the defect's middle, and so beside the opening.", "r²SCAN+rVV10": 7.48, "HSE06+rVV10": 7.31, "rev-vdW-DF2": 7.0, "RPBE": 6.13}, {"member": "monolayer InSe", "r²SCAN+rVV10": 7.19, "HSE06+rVV10": 7.0, "rev-vdW-DF2": 6.73, "RPBE": 5.86}], "agreement": {"margin": 0.1, "all methods": {"on_each_member's_sign": {"agree": 16, "disagree": 0}, "on_each_pair's_order": {"agree": 103, "disagree": 0, "too_close_to_tell": 17}}, "rev-vdW-DF2 against r²SCAN+rVV10": {"on_each_member's_sign": {"agree": 16, "disagree": 0}, "on_each_pair's_order": {"agree": 107, "disagree": 0, "too_close_to_tell": 13}, "mean_difference": -0.279, "mean_absolute_difference_as_percent_of_the_mean_size": 4.3, "mean_absolute_difference_in_changes_between_members_as_percent_of_their_mean_size": 20.5}, "RPBE against r²SCAN+rVV10": {"on_each_member's_sign": {"agree": 16, "disagree": 0}, "on_each_pair's_order": {"agree": 106, "disagree": 0, "too_close_to_tell": 14}, "mean_difference": -1.35, "mean_absolute_difference_as_percent_of_the_mean_size": 20.7, "mean_absolute_difference_in_changes_between_members_as_percent_of_their_mean_size": 12.8}, "HSE06+rVV10 against r²SCAN+rVV10": {"on_each_member's_sign": {"agree": 14, "disagree": 0}, "on_each_pair's_order": {"agree": 83, "disagree": 0, "too_close_to_tell": 8}, "mean_difference": -0.224, "mean_absolute_difference_as_percent_of_the_mean_size": 3.4, "mean_absolute_difference_in_changes_between_members_as_percent_of_their_mean_size": 10.2}}}]}